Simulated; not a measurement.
{"formula": "NiCuZn2", "space_group": "P4/mmm", "property": "optical response and colour of a metal", "method": {"name": "r²SCAN", "program": "dft", "known_error": "In our tests on 21 metals, its reflectance near 633 nm missed the measured one by 4 percentage points in the median, but by 19 to 28 in copper, TiN and AuAl₂, and in an earlier test by 38 in VN."}, "notes": ["The spectrum is that of independent particles, without local fields or spin–orbit coupling. The free electrons' damping isn't calculated, but taken as 0.1 eV. The transitions between bands are smeared by 0.1 eV, and their lifetimes, which would smooth peaks and dips, are left out.", "A reflectance is a flat surface's at normal incidence, and the colour is that of its mirror reflection in daylight. They and ε are means over polarisations. The film is free-standing and has that mean ε, and the sunlight is AM1.5G. The sphere is far smaller than the wavelength, and a value for a range is a mean over photon energy. The dip is the lowest clear local minimum from 390 to 750 nm, and its place is only rough.", "r²SCAN puts the filled d bands of Cu too high, so any transitions from them begin too low, in a true metal by some tenths of an eV.", "The lowest plasmon is taken as the first energy at which ε₁ rises through zero with an ε₂ under 2, or under 5 if that zero is sharp. The strongest peak of energy loss can lie far higher. Over 8 eV ε₁ often grazes zero, so the plasmon can be many eV wide, and another zero could have counted. Its energy hasn't been tested against measurement."], "values": {"unscreened_plasma_energy_of_free_electrons_eV": 7.44, "least_unscreened_plasma_energy_over_polarisations_eV": 7.16, "polarisation_of_plasmon_and_onset": "along c", "lowest_plasmon_eV": 13.07, "interband_onset_eV": null, "reflectance_percent": {"450 nm": 50, "550 nm": 53, "633 nm": 47, "650 nm": 46}, "permittivity_at_633_nm": {"ε1": 0.15, "ε2": 13}, "dip_in_reflectance": {"wavelength_nm": 660, "reflectance_percent": 45}, "interband_ε2": {"0.5 eV": 32, "0.75 eV": 9.7, "1 eV": 6.9, "1.25 eV": 7.0, "1.5 eV": 6.3, "2 eV": 14, "3 eV": 14, "5 eV": 9.2}, "colour_CIELAB": {"L*": 77, "a*": -4, "b*": 1, "C*": 4}, "sunlight_absorbed_by_an_opaque_piece_percent": 32, "daylight_through_a_10_nm_film_percent": 29, "width_of_hyperbolic_range_eV": 0.0, "absorption_of_a_small_sphere_in_water_um2_per_um3": {"400 to 700 nm": 19, "700 to 1350 nm": 6.5}, "mean_interband_ε2_from_800_to_2500_nm": 9.6}, "structure": {"cell": {"a": 3.779, "c": 3.358}, "sites": [["Ni", "1a", 0, 0, 0], ["Cu", "1c", 0.5, 0.5, 0], ["Zn", "2e", 0, 0.5, 0.5]], "relaxed_in": "r²SCAN", "starting_structure": "a calculated one from the Alexandria database"}, "ground_state": {"method": "r²SCAN", "program": "dft", "energy_above_hull_meV_per_atom": 10, "magnetic_order": "none"}, "notes_on_the_results": {"notes": ["The free electrons' plasma energy is 7.44 eV (7.2 across c and 8.0 along c). The plasmon is given for light polarised along c, where the crystal conducts best. That polarisation's ε₁ first rises through zero at 1.91 eV, but with an ε₂ of 15 that is too damped to count as a plasmon. The lowest zero that is sharp, or has little loss, is the plasmon at 13.07 eV.", "Up to 8 eV, the mean ε₂ of the transitions between bands has a local peak of 16 at 2.2 eV. For light polarised along c, the ε₂ of the transitions between bands is already over 1 at 0.3 eV, the lowest energy that is looked at, so no onset is given. A clear window, in which it stays under 1 just above the plasmon, is looked for only where the plasmon lies under 5 eV.", "At 633 nm, depending on the polarisation, it reflects 45% across c and 50% along c, a contrast of 6 points by the unrounded values.", "Between 0.5 and 5 eV, a small sphere of it in water absorbs with its most prominent peak at 1.74 eV, where its cross-section for each volume is 22 μm² per μm³ and ε is −4.3 + 7.9i for the polarisation that absorbs most. By 5 eV that cross-section has risen further, to 56. The sphere's plasmon needs ε₁ near −3.5 and a small ε₂.", "From 4.64 eV to 4.88 eV, ε₁ is negative for one polarisation and positive for another, and that is the widest of several such stretches. But to count as hyperbolic it has to be larger in size than ε₂ in both, and no such range is 0.05 eV wide. Within that stretch it comes nearest at 4.76 eV, where ε is 0.59 + 8.3i across c and −3.3 + 8.6i along c.", "The remaining notes are on the crystal's structure and ground state.", "The crystal's relaxation began in space group Pmm2 with 4 atoms in the primitive cell, and ended within 0.03 Å of the higher symmetry of space group P4/mmm."]}, "run_times": {"this_property": ["r²SCAN single point with independent-particle optics (4 atoms, 1,152 k-points, 576-point k-mesh for the optics, 54 bands, k·p interpolation between the k-points): 64 s on 4 vCPUs (Intel Xeon)."]}}